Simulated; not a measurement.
{"formula": "Zr2I3Br", "space_group": "Pmn2_1", "property": "relaxed structure and formation energy", "method": {"name": "r²SCAN+rVV10", "program": "our DFT code", "known_error": "On layered crystals in our tests, it missed measured formation enthalpies by 0.08 eV per atom and volumes by 1.9% on average. Its competing phases and elements may have used any of our builds. Put on one zero, their energies agreed within 0.13 meV per atom in nine of ten, but about one magnetic run in fifty ended in another state."}, "notes": ["The values with spin–orbit coupling rest on a further run, with no atom moved. All the others leave it out. In our tests on six compounds, our DFT code and VASP differed by 0.01 eV per atom on average in the coupling's effect on the formation energy.", "The hull is built from a list of measured and predicted phases of these elements, in the same method. Most of those were relaxed by a learned potential and then loosely by DFT, which in a few left the potential's cell as it was.", "In our tests the cohesive energies of 22 transition metals missed by 0.4 eV per atom on average, and a compound carries its elements' errors in proportion.", "A label such as Zr1 counts that element's sites, in the structure's order.", "Our list of phases has no other structure of this formula, so none was compared."], "caution": "Some of these results are doubtful; see the notes after them.", "structure": {"cell": {"a": 3.693, "b": 6.726, "c": 14.88}, "sites": [["Zr", "2a", 0, 0.0298, 0], ["Zr", "2a", 0, 0.5885, 0.4936], ["I", "2a", 0, 0.3042, 0.8482], ["I", "2a", 0, 0.6436, 0.1087], ["I", "2a", 0, 0.858, 0.6454], ["Br", "2a", 0, 0.1985, 0.399]], "relaxed_in": "r²SCAN+rVV10", "before_relaxation": {"source": "a calculated one, made by putting other elements into a structure from the Materials Project or the Crystallography Open Database and relaxing it with the learned potential PET-OMat", "space_group": "Pmn2_1", "cell": {"a": 3.681, "b": 6.79, "c": 16.962}, "sites": [["Zr", "2a", 0, 0.0483, 0], ["Zr", "2a", 0, 0.5717, 0.494], ["I", "2a", 0, 0.3217, 0.8658], ["I", "2a", 0, 0.6602, 0.0969], ["I", "2a", 0, 0.8409, 0.6271], ["Br", "2a", 0, 0.1812, 0.4115]]}}, "values": {"formation_energy_eV_per_atom": -1.152, "energy_above_hull_meV_per_atom": 13, "cohesive_energy_eV_per_atom": 4.12, "band_gap_eV": 0.41, "gap_is_direct": false, "least_direct_gap_eV": 0.48, "density_g_per_cm3": 5.78, "volume_Å3_per_atom": 30.8, "magnetic_order": "none", "formation_energy_with_spin_orbit_eV_per_atom": -1.138, "band_gap_with_spin_orbit_eV": 0.4, "least_direct_gap_with_spin_orbit_eV": 0.46, "dimensions_of_bonding": 2, "is_polar": true, "nearest_neighbours_Å": {"Zr–Br": 2.83, "Zr–I": 2.9}, "neighbours": {"Zr1": "2 Br at 2.83 Å, 4 I (1 at 2.92, 2 at 2.94 and 1 at 3.06 Å) and 4 Zr (2 at 3.16 and 2 at 3.69 Å) [ZrBr₂I₄ octahedron, angles 78 to 114°]", "Zr2": "5 I (1 at 2.90, 2 at 2.93 and 2 at 2.96 Å), 1 Br at 2.98 Å and 4 Zr (2 at 3.16 and 2 at 3.69 Å) [ZrI₅Br octahedron, angles 77 to 115°]", "I1": "3 Zr (1 at 2.92 and 2 at 2.93 Å)", "I2": "3 Zr (2 at 2.96 and 1 at 3.06 Å)", "I3": "3 Zr (1 at 2.90 and 2 at 2.94 Å)", "Br": "3 Zr (2 at 2.83 and 1 at 2.98 Å)"}, "lowest_mixture_of_other_formulas": [{"formula": "ZrI2", "space_group": "Pmn2_1", "share_of_atoms": 0.75, "formation_energy_eV_per_atom": -1.048, "structure_is_from": "the Materials Project"}, {"formula": "ZrBr2", "space_group": "R3m", "share_of_atoms": 0.25, "formation_energy_eV_per_atom": -1.515, "structure_is_from": "our own calculations"}], "energy_above_that_mixture_meV_per_atom": 13}, "notes_on_the_results": {"notes": ["DFT reaches this structure both by itself and after a learned potential has taken the relaxation's first steps. No distortion of lower symmetry was looked for, except any that an order of spins or orbitals brings, so the crystal may be unstable against one.", "With a gap as narrow as this crystal's, r²SCAN+rVV10 can put the wrong valley lowest, as it does in Ge.", "Through its 4 I and 2 Br, Zr1 shares edges with 6 Zr. Through its 5 I and 1 Br, Zr2 shares edges with 6 Zr.", "The strongest bonds, judged by their lengths, form layers, and the shortest contact between those is I–I at 4.03 Å.", "The formation energy is relative to ω-Zr (lower in r²SCAN+rVV10 than its usual form), solid I₂ and solid Br₂.", "No lower state came from starting with parallel or opposed spins.", "The band gap is indirect, from a point near k = (0.14, 0, 0) to a point near k = (0.14, 0.5, 0). The least direct gap lies at a point near k = (0.17, 0.01, 0.03). Here k is in the reciprocal axes of the conventional cell.", "Spin–orbit coupling changes the gap by at most a third, and on average narrows the direct gaps by under a third of the least one, so the bands are taken not to be inverted by it.", "In r²SCAN+rVV10, a gap as narrow as this crystal's is often half the real one, or less."]}, "run_times": {"relaxation_and_ground_state": ["Our DFT code, r²SCAN+rVV10 single point (12 atoms, 24 k-points, spin-polarised): 10 s on 16 vCPUs (Intel Xeon).", "Our DFT code, r²SCAN+rVV10 single point, 5 runs (12 atoms): from 18 s (36 k-points, spin-polarised, light settings) to 36 s (128 k-points) on 4 vCPUs (Intel Xeon), summing to 2.0 min.", "Our DFT code, r²SCAN+rVV10 single point (12 atoms, 24 k-points, spin-polarised): 3 s on one H100 GPU.", "Our DFT code, r²SCAN+rVV10 relaxation, 3 runs (12 atoms): from 16 s (24 k-points, 4 steps) to 76 s (48 k-points, 9 steps) on 4 vCPUs (Intel Xeon), summing to 1.8 min.", "Our DFT code, r²SCAN+rVV10 relaxation (12 atoms, 24 k-points, 9 steps): 5 s on one H100 GPU.", "Our DFT code, r²SCAN+rVV10 relaxation (12 atoms, 112 k-points, 2 steps): 14 s on 16 vCPUs (AMD EPYC).", "Our DFT code, r²SCAN+rVV10 single point with band energies (12 atoms, 80 k-points, bands at 102 k-points): 3 s on one H100 GPU.", "Our DFT code, r²SCAN+rVV10 single point with band energies, 2 runs (12 atoms, 80 k-points): 37 s (bands at 25 k-points) and 39 s (bands at 44 k-points) on 4 vCPUs (Intel Xeon 6975P-C).", "Our DFT code, r²SCAN+rVV10+SOC single point with band energies, 2 runs (12 atoms, 36 k-points): 13 s (with a search for the band edges over many further k-points) and 21 s (bands at 15 k-points) on 16 vCPUs (AMD EPYC).", "Together these used 36 vCPU-minutes and 11 s of an H100."]}}